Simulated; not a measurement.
{"material": "amorphous Ge₁₅Te₇₅Se₁₀", "family": "selector and phase-change alloys", "design": {"base": "Te", "second": "Ge", "second_percent": 15, "third": "Se", "third_percent": 10, "fourth": null, "fourth_percent": 0}, "nominal_atomic_percent": {"Ge": 15.0, "Se": 10.0, "Te": 75.0}, "method": "One cell of this glass, which learned potentials quenched from the melt and DFT then relaxed. One cell's values scatter about the glass's. The melts were cooled under a load, which was chosen to bring six trial glasses near their measured densities. So fast a quench leaves more disorder than a real glass has, and the composition may really crystallise or unmix. VASP then calculated the cells in r²SCAN+rVV10 at one k-point, without spin. A cell counts as relaxed if no force is over 0.15 eV/Å. A learned potential proposes how the ions follow a strain or a field, and directions in which it slides are pinned. That can leave one cell's modulus a fifth too high. The moduli are Voigt's averages, an upper bound. Neighbours are counted within 0.4 Å of the sum of their covalent radii but not across four-membered rings, and their means are over the atoms. The mean bond length averages each kind of bond's median. The formation energy is from the elements' crystals and molecules, whose runs had their own cutoff and k-meshes, with no correction. The electrons' responses are plain r²SCAN's. The spectrum is of independent electrons on a finer mesh, with the empty bands raised by HSE06's shift. Tauc's line is fitted where α is 100,000 to 400,000 per cm. The index is at 1550 nm, from that spectrum alone. The index leaves out the defects' absorption, below the Tauc gap or under 0.25 eV in r²SCAN. A nearly gapless cell's index can be a fifth from the others'.", "check_against_measurements": {"summary": "Against measurements on chalcogenide films and glasses, this method's mean error, and its root-mean-square error in a change, were: density 3% low and 4% (32 cases, and 1 with no value); Young's modulus 14% low and 20% (32 cases); index 7% high and 11% (18 cases); dielectric constant κ 4% high and 24% (8 cases, and 2 with no value); Tauc gap 22% low and 29% (27 cases). Over amorphous materials of all sorts, they were 1% high and 2% for 50 bond lengths, and 1% high and 13% for 53 coordination numbers. Between like materials the Tauc gap did no better than predicting no change. There were too few cases to judge dielectric constant κ. No formation energy or thermal conductivity was compared.", "properties": {"density": {"bar": "met", "least_change_taken_as_resolved": "10%"}, "Young's modulus": {"bar": "missed, with an error in a change of 20%, against a bar of 13% and 44% for predicting no change", "least_change_taken_as_resolved": "22%"}, "refractive index": {"bar": "missed, with an error in a change of 11%, against a bar of 3.5% and 22% for predicting no change", "least_change_taken_as_resolved": "13%"}, "mean bond length": {"bar": "missed, with an error in a change of 2.7% among films, against a bar of 2% and 22% for predicting no change", "least_change_taken_as_resolved": "4%"}, "mean coordination number": {"bar": "missed, with an error in a change of 13% (15% among films), against a bar of 10% and 69% for predicting no change", "least_change_taken_as_resolved": "17%"}}, "failed": {"Tauc gap, between like materials": "an error in a change of 29%, against a bar of 9% and 24% for predicting no change"}}, "atoms_in_the_cell": {"Ge": 15, "Se": 10, "Te": 75}, "density_g_per_cm3": 5.372, "youngs_modulus_gpa": 19.189, "mean_coordination": 2.42, "mean_bond_length_angstrom": 2.69, "formation_energy_ev_per_atom": 0.059, "refractive_index": 4.476, "tauc_gap_ev": 0.403, "bulk_modulus_gpa": 16.193, "shear_modulus_gpa": 7.366, "hse06_gap_between_levels_at_gamma_ev": 0.455, "failures": ["It gave no response to a field. Its gap in r²SCAN is under 0.25 eV, which is too narrow for a finite field."], "structure_from_the_learned_potential": {"cubic_cell_side_angstrom": 15.063, "positions_angstrom": {"Ge": [[13.539, 7.774, 2.305], [12.32, 8.871, 5.721], [14.573, 4.064, 2.474], [0.02, 14.215, 13.93], [8.352, 14.433, 11.923], [3.59, 4.0, 2.936], [14.18, 10.242, 4.892], [13.346, 9.416, 13.576], [8.113, 2.959, 2.654], [10.68, 10.416, 0.106], [7.261, 11.971, 14.649], [1.946, 1.976, 0.587], [1.216, 13.534, 5.32], [0.188, 8.889, 7.902], [1.701, 11.034, 13.54]], "Se": [[14.489, 9.945, 2.568], [2.973, 4.092, 0.591], [0.33, 12.481, 12.253], [12.035, 11.378, 13.441], [14.838, 6.12, 1.206], [14.681, 2.3, 0.875], [1.026, 9.142, 5.727], [0.335, 9.495, 14.785], [12.956, 8.151, 7.91], [8.867, 12.905, 10.198]], "Te": [[8.745, 5.603, 2.797], [6.206, 0.182, 5.049], [9.871, 9.718, 5.875], [4.919, 3.958, 12.581], [14.791, 1.1, 7.306], [3.308, 0.689, 2.434], [13.341, 4.921, 9.707], [7.825, 5.177, 11.81], [3.603, 6.736, 3.195], [8.527, 2.81, 5.804], [13.749, 8.202, 11.341], [10.439, 14.491, 4.379], [4.387, 10.163, 1.117], [2.095, 13.482, 7.826], [8.024, 14.898, 2.887], [5.918, 7.795, 1.975], [1.314, 4.258, 4.405], [4.199, 11.246, 6.269], [9.645, 14.024, 6.973], [6.132, 13.877, 8.909], [4.676, 3.589, 9.784], [1.998, 0.795, 13.329], [2.776, 7.448, 14.581], [5.876, 3.167, 4.435], [12.362, 14.015, 1.508], [10.541, 5.828, 11.105], [8.325, 9.587, 14.394], [12.201, 4.518, 7.225], [2.062, 5.23, 12.42], [1.177, 4.864, 8.164], [6.229, 12.05, 2.005], [13.296, 1.982, 11.656], [9.101, 13.786, 14.339], [2.858, 12.061, 3.94], [3.636, 4.202, 6.775], [3.17, 9.315, 12.237], [5.513, 12.055, 12.666], [11.206, 4.248, 14.469], [12.21, 11.178, 9.067], [11.786, 13.786, 10.027], [7.367, 4.423, 9.037], [5.61, 0.519, 0.721], [6.392, 9.862, 9.312], [7.213, 12.731, 6.389], [4.142, 0.344, 7.675], [12.641, 0.114, 13.722], [6.014, 9.467, 5.094], [12.242, 3.359, 3.512], [9.797, 7.258, 8.877], [0.926, 0.955, 4.611], [1.647, 3.208, 10.401], [12.432, 6.698, 4.338], [5.668, 7.279, 8.909], [4.908, 7.043, 6.03], [10.697, 11.724, 2.359], [3.049, 10.461, 9.591], [2.093, 7.583, 9.08], [9.253, 9.215, 3.263], [14.406, 15.058, 10.121], [9.364, 1.737, 11.776], [12.107, 1.773, 7.24], [0.107, 11.148, 9.24], [13.809, 12.721, 5.418], [6.872, 2.946, 0.275], [9.27, 9.759, 9.886], [5.434, 6.621, 14.455], [9.106, 5.467, 5.544], [8.806, 5.642, 14.614], [0.091, 13.244, 1.282], [10.93, 2.287, 1.319], [11.824, 7.989, 0.205], [8.898, 2.035, 9.056], [2.872, 12.581, 0.202], [5.724, 14.727, 11.959], [14.304, 5.86, 12.672]]}}, "structure_relaxed_by_dft": {"cubic_cell_side_angstrom": 15.239, "positions_angstrom": {"Ge": [[13.719, 7.857, 2.279], [12.427, 9.006, 5.714], [14.753, 4.124, 2.493], [0.046, 14.452, 14.177], [8.528, 14.494, 11.965], [3.495, 4.481, 2.956], [14.283, 10.382, 4.866], [13.496, 9.584, 13.687], [7.662, 3.146, 2.846], [10.818, 10.556, 0.119], [7.381, 12.07, 14.8], [2.011, 1.993, 0.724], [1.331, 13.643, 5.379], [0.084, 9.11, 7.981], [1.684, 11.238, 13.667]], "Se": [[14.645, 10.026, 2.549], [3.139, 4.096, 0.631], [0.32, 12.757, 12.437], [12.131, 11.533, 13.603], [15.001, 6.164, 1.198], [14.918, 2.35, 0.908], [0.952, 9.354, 5.811], [0.314, 9.655, 14.874], [13.052, 8.295, 7.919], [9.04, 12.926, 10.287]], "Te": [[8.821, 5.599, 2.684], [6.084, 0.125, 5.155], [9.924, 9.713, 5.867], [5.479, 3.809, 12.822], [14.671, 0.974, 7.332], [3.27, 0.602, 2.538], [13.561, 5.0, 9.785], [7.785, 5.256, 11.997], [3.469, 7.053, 3.397], [8.839, 2.855, 5.533], [13.821, 8.351, 11.441], [10.359, 0.124, 4.454], [4.422, 10.351, 1.13], [2.123, 13.671, 7.946], [7.917, 15.213, 2.916], [5.889, 7.921, 2.258], [1.296, 4.276, 4.423], [4.263, 11.428, 6.384], [9.827, 14.054, 6.795], [6.21, 13.976, 9.04], [4.718, 3.644, 9.999], [2.082, 0.831, 13.616], [2.834, 7.684, 14.812], [5.439, 3.33, 4.346], [12.419, 14.191, 1.537], [11.074, 5.176, 11.162], [8.456, 9.654, 14.661], [12.379, 4.606, 7.32], [2.026, 5.528, 12.538], [1.309, 4.789, 8.245], [6.271, 12.246, 1.953], [13.642, 1.862, 11.702], [9.265, 13.86, 14.405], [2.962, 12.133, 3.994], [3.88, 4.326, 7.16], [3.135, 9.51, 12.347], [5.594, 12.1, 12.834], [11.139, 4.211, 14.579], [12.329, 11.485, 8.892], [11.846, 13.961, 10.073], [7.318, 4.217, 8.958], [5.704, 0.476, 0.647], [6.88, 9.734, 10.175], [7.197, 12.984, 6.281], [4.227, 0.31, 7.824], [12.866, 0.172, 13.765], [6.24, 9.654, 5.453], [12.439, 3.436, 3.549], [9.828, 6.789, 9.335], [1.337, 0.932, 4.756], [1.592, 3.402, 10.622], [12.544, 6.828, 4.289], [5.852, 7.396, 9.296], [5.185, 7.275, 6.478], [10.843, 11.797, 2.405], [2.982, 10.506, 9.59], [2.095, 7.833, 9.054], [9.351, 9.273, 3.2], [14.556, 15.096, 10.022], [9.496, 1.635, 11.698], [12.052, 1.873, 7.39], [15.227, 11.382, 9.309], [14.058, 12.911, 5.286], [7.024, 2.846, 0.232], [9.708, 9.431, 10.139], [5.412, 6.673, 14.993], [9.118, 5.591, 5.428], [8.899, 5.91, 14.547], [15.204, 13.413, 1.327], [11.306, 2.262, 1.329], [11.994, 8.134, 0.169], [8.861, 1.905, 9.01], [2.865, 12.706, 0.226], [5.874, 14.754, 11.99], [14.585, 6.091, 12.853]]}}, "run_times": ["melt and quench on a learned NEP in LAMMPS, and an anneal on PET-MAD-S 1.6, 6 runs (100 atoms): 902 to 1,814 s each on 4 vCPUs (AMD EPYC).", "r²SCAN+rVV10 relaxation in VASP, 6 runs (100 atoms): 1,086 to 2,111 s each on 16 vCPUs (AMD EPYC, Intel Xeon).", "a step, with no result, 4 runs: 59 to 139 s each on 16 vCPUs (AMD EPYC, Intel Xeon).", "r²SCAN+rVV10 elastic constants in VASP, 6 runs (100 atoms): 976 to 1,600 s each on 16 vCPUs (AMD EPYC, Intel Xeon).", "HSE06 levels in VASP, 4 runs (100 atoms): 128 to 281 s each on 16 vCPUs (AMD EPYC).", "r²SCAN optical spectrum in VASP, 4 runs (100 atoms): 558 to 994 s each on 16 vCPUs (AMD EPYC, Intel Xeon)."]}